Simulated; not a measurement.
{"formula": "La6PtAs2", "space_group": "P-62m", "property": "relaxed structure and formation energy", "method": {"name": "r²SCAN+rVV10", "program": "dft", "known_error": "On compounds with a large volume per atom in our tests, it missed measured formation enthalpies by 0.06 eV per atom and volumes by 1.7% on average. Its competing phases and elements may have used any of our builds. Put on one zero, their energies agreed within 0.13 meV per atom in nine of ten, but about one magnetic run in fifty ended in another state."}, "notes": ["A learned potential took the relaxation's first steps, and DFT finished it. No distortion of lower symmetry was looked for, except any that an order of spins or orbitals brings, so the crystal may be unstable against one.", "The values with spin–orbit coupling rest on a further run, with no atom moved and the spins started along c. All the others leave it out.", "The hull is built from a list of measured and predicted phases of these elements, in the same method. Most of those were relaxed by a learned potential and then loosely by DFT, which in a few left the potential's cell as it was.", "In our tests the cohesive energies of 22 transition metals missed by 0.4 eV per atom on average, and a compound carries its elements' errors in proportion.", "The states at the Fermi level are averaged over about 0.1 eV.", "A label such as La1 counts that element's sites, in the structure's order.", "The formation energy is relative to double hcp La, fcc Pt and grey As.", "Our list of phases has no other structure of this formula, so none was compared."], "caution": "Some of these results are doubtful; see the notes after them.", "values": {"formation_energy_eV_per_atom": -1.049, "energy_above_hull_meV_per_atom": 68, "cohesive_energy_eV_per_atom": 5.23, "band_gap_eV": 0.0, "states_at_fermi_level_per_eV_per_atom": 0.79, "unenhanced_sommerfeld_coefficient_mJ_per_K2_per_mol_of_atoms": 1.86, "density_g_per_cm3": 7.69, "volume_Å3_per_atom": 28.27, "magnetic_order": "ferrimagnetic", "kind_of_order_is_decided_in_this_method": false, "net_moment_μB_per_formula_unit": 0.57, "formation_energy_with_spin_orbit_eV_per_atom": -1.046, "band_gap_with_spin_orbit_eV": 0.0, "states_at_fermi_level_with_spin_orbit_per_eV_per_atom": 0.79, "dimensions_of_bonding": 3, "is_polar": false, "nearest_neighbours_Å": {"La–Pt": 2.98, "La–As": 3.19}, "neighbours": {"La1": "4 As at 3.26 Å, 6 La (2 at 3.43 and 4 at 3.72 Å) and 1 Pt at 3.54 Å", "La2": "2 Pt at 2.98 Å, 2 As at 3.19 Å and 8 La (2 at 3.43 and 6 at 3.72 Å)", "Pt": "9 La (6 at 2.98 and 3 at 3.54 Å)", "As": "9 La (3 at 3.19 and 6 at 3.26 Å)"}, "lowest_mixture_of_other_formulas": [{"formula": "LaAs", "space_group": "Fm-3m", "share_of_atoms": 0.444, "formation_energy_eV_per_atom": -1.834, "structure_is_from": "the Materials Project"}, {"formula": "La7Pt3", "space_group": "P6_3mc", "share_of_atoms": 0.37, "formation_energy_eV_per_atom": -0.814, "structure_is_from": "the Materials Project"}, {"formula": "La", "share_of_atoms": 0.185}], "energy_above_that_mixture_meV_per_atom": 68}, "structure": {"cell": {"a": 8.427, "c": 4.138}, "sites": [["La", "3f", 0.4204, 0, 0], ["La", "3g", 0.7452, 0, 0.5], ["Pt", "1a", 0, 0, 0], ["As", "2d", "1/3", "2/3", 0.5]], "relaxed_in": "r²SCAN+rVV10", "before_relaxation": {"source": "a calculated one from the Alexandria database", "space_group": "P-62m", "cell": {"a": 8.46, "c": 4.13}, "sites": [["La", "3f", 0.4213, 0, 0], ["La", "3g", 0.7425, 0, 0.5], ["Pt", "1a", 0, 0, 0], ["As", "2d", "1/3", "2/3", 0.5]]}}, "notes_on_the_results": {"notes": ["Through its 4 As, La1 shares edges with 8 La, and corners with 16 La (La–As–La 70 to 140°). Through its 2 As, La2 shares edges with 2 La, and corners with 12 La (La–As–La 70 to 140°). That count leaves out Pt.", "The magnetic order is undecided, since most of the net moment is that of La spins, alone or in chains or layers, on which the other spins' couplings largely cancel, and no order was obtained that differs only in that these alternate. DFT often gives a metal weak moments that the real one lacks, so this one's may not be real.", "In its magnetic order, a distortion shifts atoms by up to 0.02 Å, which is averaged out in the structure that is given."]}, "run_times": {"relaxation_and_ground_state": ["The learned potential PET-MAD, first guess at the structure, which DFT may not use (9 atoms): 17 s on 4 vCPUs (AMD EPYC).", "r²SCAN+rVV10 single point, 5 runs (9 atoms): from 18 s (225 k-points, light settings) to 2.5 min (250 k-points, spin-polarised, light settings) on 4 vCPUs (Intel Xeon), summing to 6.3 min.", "r²SCAN+rVV10 single point, 10 runs (spin-polarised): from 23 s (9 atoms, 225 k-points, light settings) to 3.4 min (18 atoms, 180 k-points, light settings) on 16 vCPUs (Intel Xeon), summing to 13 min.", "r²SCAN+rVV10 relaxation, 3 runs (9 atoms): from 25 s (432 k-points, 5 steps) to 3.1 min (432 k-points, spin-polarised, 5 steps) on 16 vCPUs (Intel Xeon), summing to 4.3 min.", "r²SCAN+rVV10 single point with band energies (9 atoms, 432 k-points, bands at 164 k-points, spin-polarised): 2.0 min on 16 vCPUs (Intel Xeon).", "r²SCAN+rVV10 single point with density of states (9 atoms, 72 k-points, 576-point k-mesh for the density of states, spin-polarised): 52 s on 16 vCPUs (Intel Xeon).", "r²SCAN+rVV10+SOC single point with density of states (9 atoms, 72 k-points, 576-point k-mesh for the density of states): 3.3 min on 16 vCPUs (Intel Xeon).", "Together these used 6.8 vCPU-hours."]}}